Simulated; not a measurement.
{"formula": "Cd4ZnO5", "space_group": "I4", "property": "effective masses", "method": {"name": "r²SCAN without spin–orbit coupling or phonons, as the bare bands' conductivity masses, averaged over each edge's carriers at 300 K", "program": "The DFT code and BoltzTraP2 26.3.1"}, "notes": ["A carrier's mass is the harmonic mean over directions.", "The distance to the next band is the least at one k-point, among the states within 0.1 eV of the edge.", "Coordinates of k are in the reciprocal axes of the conventional cell.", "The remaining notes are on the crystal's structure and ground state.", "The gap of an oxide of Zn, Cd, In or tetravalent Sn in r²SCAN is often half the real one."], "caution": "Some of these results are doubtful; see the notes after them.", "values": {"electron_mass_mₑ": 0.16, "electron_masses_by_direction_mₑ": {"in the ab plane": 0.16, "along c": 0.16}, "electron_density_of_states_mass_mₑ": 0.15, "effective_density_of_conduction_states_at_300_K_per_cm3": 1.5e+18, "conduction_bottom_at": "Γ", "distance_to_the_next_conduction_band_eV": "over 5", "hole_mass_mₑ": 1.1, "hole_masses_by_direction_mₑ": {"in the ab plane": 0.89, "along c": 2.4}, "hole_density_of_states_mass_mₑ": 4.5, "effective_density_of_valence_states_at_300_K_per_cm3": 2.4e+20, "valence_top_at": "zone-boundary point k = (0.5, 0, 0.5)", "distance_to_the_next_valence_band_eV": 0.02}, "structure": {"cell": {"a": 7.285, "c": 4.677}, "sites": [["Cd", "8c", 0.0985, 0.2977, 0], ["Zn", "2a", 0, 0, 0.4823], ["O", "2a", 0, 0, 0.0239], ["O", "8c", 0.0885, 0.2823, 0.5037]], "relaxed_in": "r²SCAN", "starting_structure": "a calculated one from the Alexandria database"}, "ground_state": {"method": "r²SCAN", "program": "dft", "energy_above_hull_meV_per_atom": 51, "magnetic_order": "none"}, "notes_on_the_results": {"notes": ["Electrons, whose edge lies at Γ: 0.16 mₑ in the ab plane and 0.16 along c, with a harmonic mean of 0.16. Their density-of-states mass, with all bands and valleys, is 0.15 mₑ. At the edge's own wavevector, the next band lies 6.26 eV higher. Among the states within 0.1 eV of the edge, that vertical distance falls to about 6.02 eV.", "The gap of these bands, 0.21 eV, is well under HSE06's with spin–orbit coupling, 1.04, so a light band's mass is probably too light."], "on_the_method": {"known_error": "These bands' gap is far from HSE06's, which our tests don't cover, and a light band's mass can then be off by a factor of two or more."}}, "run_times": {"this_property": ["r²SCAN single point with band energies, 2 runs (10 atoms, 180 k-points): 17 s (bands at 60 k-points) and 23 s (bands at 133 k-points) on 4 vCPUs (AMD EPYC).", "r²SCAN single point with band energies, 4 runs (10 atoms, 180 k-points): from 11 s (bands at 320 k-points) to 13 s (bands at 299 k-points) on 16 vCPUs (AMD EPYC), summing to 48 s.", "BoltzTraP2, band interpolation and Boltzmann transport (10 atoms, 5 bands, 719 irreducible k-points): 33 s on 4 vCPUs (Intel Xeon).", "Together these used 18 vCPU-minutes."]}}